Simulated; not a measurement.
{"formula": "Ag2MgSiSe3S", "space_group": "Cm", "property": "point defect", "of": {"defect": "interstitial H"}, "method": {"name": "HSE06 supercell at one k-point, with the atoms held where r²SCAN left them after a search in PBEsol, and corrected for its size", "program": "VASP 6.6.1, with our DFT code for the band gap and the permittivities, and pydefect 0.10.1 for the correction", "known_error": "Hydrogen's levels were 0.09 eV from measured ones on average in eight semiconductors."}, "notes": ["Charges from +1 to −1 were calculated, in a supercell of 48 atoms whose images lie 10.8 Å apart. There, at one mean-value k-point, away from Γ, VASP relaxed twelve defect structures with PBEsol, and then, with r²SCAN, the best at each charge that the defect held. A relaxation stops, often at its first step in the second functional, once it is predicted to gain under 4 meV more in the first or 8 meV in the second, and that gain is counted. One that runs out of steps may have up to 50 meV left. The size correction (after Kumagai and Oba) uses a static permittivity of 8.3 to 8.6 by axis.", "Only its likeliest places were calculated, so a lower one may have been missed. Only the nearest neighbours are listed, so longer bonds may be left out.", "The remaining notes are on the crystal's structure and ground state.", "r²SCAN puts Cu's and Ag's filled d levels too high, so such a compound's gap is typically 0.6 to 1.1 eV too narrow, and can close."], "structure": {"cell": {"a": 7.998, "b": 8.095, "c": 7.183, "beta": 123.52}, "sites": [["Ag", "4b", 0, 0.2327, 0], ["Mg", "2a", 0.4898, 0, 0.482], ["Si", "2a", 1.0006, 0, 0.4858], ["Se", "2a", 0.6573, 0, 0.2548], ["Se", "4b", 0.1082, 0.2273, 0.7121], ["S", "2a", 0.1167, 0, 0.2787]], "relaxed_in": "r²SCAN", "starting_structure": "a calculated one from the Open Quantum Materials Database"}, "values": {"host_band_gap_eV": 1.9, "stable_charges": [1, -1], "transition_levels": [{"charges": "+1/-1", "above_valence_band_eV": 1.21, "below_conduction_band_eV": 0.69}]}, "ground_state": {"method": "r²SCAN", "program": "our DFT code", "energy_above_hull_meV_per_atom": 54, "magnetic_order": "none"}, "notes_on_the_results": {"notes": ["VASP then ran HSE06 on three of the defect's structures and on the perfect cell, with the atoms held. Those are the states that were stable in r²SCAN or might become so, and the hybrid hasn't tested any other charge. The valence-band top is the perfect cell's highest level, moved by r²SCAN's step from its k-point to the true top, and the gap of 1.9 eV is HSE06's by our DFT code.", "As the Fermi level rises through the gap, the defect's charge goes from +1 to −1. (+1/−1) lies 1.21 eV above the valence-band top and 0.69 eV below the conduction-band bottom. It takes more than one electron at once (negative U), and there the charge 0 lies 0.65 eV higher by a hydrogen-like estimate.", "Counting from the valence-band top, the study from r²SCAN's energies, in the same gap, has (+1/−1) at 1.10 eV.", "At a charge of +1, it has 1 S at 1.37 Å, and one Ag atom has moved 1.0 Å away from it. At a charge of −1, it has 1 Si at 1.53 Å."]}, "run_times": {"this_property": ["Our DFT code, r²SCAN single point (8 atoms, 60 k-points): 12 s on 4 vCPUs (AMD EPYC).", "Our DFT code, HSE06 single point with band energies (8 atoms, 75 k-points, bands at 1 k-point): 1.7 min on 16 vCPUs (AMD EPYC).", "Our DFT code, r²SCAN single point with band energies (8 atoms, 100 k-points, bands at 4 k-points): 18 s on 4 vCPUs (AMD EPYC).", "Our DFT code, r²SCAN DFPT Γ-point phonons, permittivity and Born charges with their ground state (8 atoms, 128 k-points, further k-points of its own for the field's response): 88 s on 16 vCPUs (AMD EPYC).", "pydefect, finite-size charge corrections, 15 runs: 2 to 3 s each on 4 vCPUs, summing to 36 s.", "Its runs, timed or not, include those on the perfect crystal, and the semilocal search for the defect's structures."]}}